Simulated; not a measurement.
{"formula": "Na2In2(HPO4)4·H2O", "space_group": "P-1", "property": "refractive index and optical absorption", "method": {"name": "r²SCAN by independent particles, moved to HSE06's gap, without excitons, local fields, phonons or spin–orbit coupling", "program": "dft", "known_error": "In our tests on 54 crystals with direct gaps over 1.2 eV, it missed the refractive index measured below the gap by 3% on average, while Abbe numbers were about a quarter too high, and absorption near the edge was often only half the measured."}, "notes": ["The remaining notes are on the crystal's structure and ground state.", "The gap in r²SCAN is typically 20 to 30% too narrow, by our tests."], "values": {"refractive_index_at_long_wavelengths": 1.56, "electronic_permittivity": 2.45, "refractive_index_at_589_nm": 1.58, "refractive_index_at_589_nm_by_polarisation": {"at 16° from a": 1.57, "at 20° from c": 1.57, "at 45° from b": 1.58}, "birefringence_at_long_wavelengths": 0.015, "birefringence_at_589_nm": 0.015, "abbe_number": 74, "onset_of_direct_absorption_at_1_per_μm_eV": 6.8, "onset_above_band_gap_eV": 0.81, "onset_of_direct_absorption_at_10_per_μm_eV": 7.59, "direct_absorption_at_589_nm_per_μm": 0, "efficiency_of_an_ideal_solar_cell_0.5_μm_thick_by_direct_absorption_percent": 0.0}, "structure": {"cell": {"a": 9.367, "b": 9.247, "c": 9.4, "alpha": 61.36, "beta": 89.85, "gamma": 80.61}, "sites": [["Na", "2i", 0.1894, 0.4834, 0.2979], ["Na", "2i", 0.2592, 0.9194, 0.1803], ["In", "2i", 0.1294, 0.2644, 0.7836], ["In", "2i", 0.3685, 0.7509, 0.7051], ["H", "2i", 0.0461, 0.1096, 0.2935], ["H", "2i", 0.1267, 0.117, 0.5125], ["H", "2i", 0.2175, 0.5501, -0.0116], ["H", "2i", 0.3854, 0.6149, 0.4009], ["H", "2i", 0.4942, 0.0482, 0.2009], ["H", "2i", 0.4531, 0.5964, 0.2569], ["P", "2i", 0.0828, 0.6929, 0.5432], ["P", "2i", 0.0947, 0.8517, 0.909], ["P", "2i", 0.3631, 0.3426, 0.9939], ["P", "2i", 0.3845, 0.1608, 0.5828], ["O", "2i", 0.0456, 0.0646, 0.2171], ["O", "2i", 0.0446, 0.6898, 0.3884], ["O", "2i", 0.0396, 0.1762, 0.435], ["O", "2i", 0.0521, 0.7364, 0.0766], ["O", "2i", 0.0799, 0.5289, 0.6977], ["O", "2i", 0.1605, 0.992, 0.9086], ["O", "2i", 0.1946, 0.7427, 0.8544], ["O", "2i", 0.2266, 0.7543, 0.5285], ["O", "2i", 0.2563, 0.431, 0.0718], ["O", "2i", 0.2719, 0.2898, 0.6007], ["O", "2i", 0.2892, 0.2212, 0.9669], ["O", "2i", 0.3114, 0.0226, 0.5852], ["O", "2i", 0.364, 0.6382, 0.2909], ["O", "2i", 0.4094, 0.4788, 0.8375], ["O", "2i", 0.4508, 0.259, 0.4246], ["O", "2i", 0.4932, 0.2359, 0.1196], ["O", "2i", 0.4929, 0.9245, 0.2718]], "relaxed_in": "r²SCAN", "starting_structure": "a measured one from the Crystallography Open Database"}, "ground_state": {"method": "r²SCAN", "program": "dft", "energy_above_hull_meV_per_atom": 0, "magnetic_order": "none"}, "notes_on_the_results": {"notes": ["Every transition is moved up by 1.17 eV, which makes the least direct gap 6.08 eV, as in HSE06. The band gap in HSE06 is 5.99 eV, and without phonons nothing is absorbed between the two.", "The transition across r²SCAN's least direct gap, at Γ, is forbidden or nearly so: its Kane energy 2|p|²/m is under 0.01 eV. The first transition at that point whose mean Kane energy is 1 eV or more lies 1.21 eV higher.", "Direct absorption that is under 1 per μm, but can still matter in a thick piece, begins at the least direct gap of 6.08 eV.", "Some polarisation reaches 1 per μm at 6.67 eV, and at 7.12 eV all of them do, a spread of 0.46 eV. The first polarisation lies at 35° from b and the last at 52° from b, 87° apart.", "Up to 13 eV, the mean ε₂, smoothed by 0.1 eV, has peaks of 1.0 at 8.3 eV and 2.7 at 11.8 eV.", "The onsets share the error of HSE06's gap. In our tests on crystals other than halides to which it gave 4 to 6 eV, HSE06 missed 14 measured band gaps by 0.4 eV on average, nearly always too narrow, and 28 edges of absorption by as much, either way."]}, "run_times": {"this_property": ["HSE06 single point with band energies (62 atoms, 8 k-points, bands at 4 k-points): 32 s on 32 vCPUs (AMD EPYC).", "r²SCAN single point with independent-particle optics (62 atoms, 3×3×3 k-mesh, 334 bands, k·p interpolation between the k-points): 68 s on 16 vCPUs (AMD EPYC).", "r²SCAN single point with independent-particle optics (62 atoms, 3×3×3 k-mesh, 1 k-point for the optics, 106 empty bands): 38 s on 16 vCPUs (AMD EPYC).", "Together these used 45 vCPU-minutes."]}}